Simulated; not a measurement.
{"formula": "LaCr(PO4)2", "space_group": "P-3", "property": "band gap", "method": {"name": "HSE06, without phonons or spin–orbit coupling", "program": "dft", "known_error": "In our tests on 44 magnetic insulators of 3d metals, HSE06 missed the measured gap, mostly an edge of absorption, by 0.7 eV on average, and was usually too wide."}, "notes": ["The least direct gap is taken within one spin.", "HSE06's band edges were sought on its k-mesh, at points where the ground state's bands lie at or near their edges, and where its own levels pointed to a narrower gap. So a place that symmetry doesn't fix is usually taken from those bands, and is only rough.", "Excitations within a partly filled d shell can absorb light far below this gap.", "Coordinates of k are in the reciprocal axes of the conventional cell.", "The remaining notes are on the crystal's structure and ground state.", "r²SCAN+U can choose the wrong magnetic order, or give one to a crystal that really has none."], "caution": "The crystal's structure or ground state is in some doubt; see the notes after the results.", "values": {"band_gap_eV": 5.4, "gap_type": "indirect", "valence_top_at": "L", "conduction_bottom_at": "near k = (0.27, 0.08, 0.36)", "least_direct_gap_eV": 5.46, "least_direct_gap_at": "L", "sizes_of_the_largest_moments_within_atomic_spheres_μB": {"Cr": 2.45}}, "structure": {"cell": {"a": 4.886, "c": 6.914}, "sites": [["La", "1a", 0, 0, 0], ["Cr", "1b", 0, 0, 0.5], ["P", "2d", "1/3", "2/3", 0.2526], ["O", "2d", "1/3", "2/3", 0.0306], ["O", "6g", 0.0743, 0.3374, 0.3174]], "relaxed_in": "r²SCAN+U (U = 1 eV on Cr)", "starting_structure": "a calculated one from the Alexandria database"}, "ground_state": {"method": "r²SCAN+U", "program": "dft", "energy_above_hull_meV_per_atom": 21, "band_gap_eV": 3.8, "magnetic_order": "ferromagnetic", "kind_of_order_is_decided_in_this_method": false}, "notes_on_the_results": {"notes": ["Both edges belong to the majority spin.", "The remaining notes are on the crystal's structure and ground state.", "The magnetic order is undecided, since the lowest states are too close to rank with confidence.", "The gap depends on the order: in r²SCAN+U and on the same k-points, another state, with opposed spins and no net moment, has a gap that is 0.13 eV wider."]}, "run_times": {"this_property": ["HSE06 single point with band energies (12 atoms, 36 k-points, bands at 3 k-points, spin-polarised): 23 s on 16 vCPUs (AMD EPYC)."]}}